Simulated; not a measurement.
{"material": "amorphous SiO₂", "defect": "Al in place of Si", "method": "These results are calculated by density functional theory, in the hybrid HSE06 unless a key names another functional. The film is modelled by 6 periodic cells, with no surface, which were chosen from 12 for a low energy, a wide gap and few dangling bonds. First the learned potential PET-MAD-S 1.6 quenched them from the melt at about 80 K/ps, with springs to keep hot anions from pairing. r²SCAN then aged each by keeping whichever of over 100 local disturbances lowered it, and r²SCAN+rVV10 relaxed it to zero stress. Plain r²SCAN then relaxed its atoms once more. Each site is a random Si atom of a cell. The film only relaxes about the defect, and isn't melted or annealed with it, so an impurity that was there during growth may be bonded otherwise. Our plane-wave PAW DFT code relaxed each charge at fixed volume and spin, first in r²SCAN (500 eV) from distorted starts and from the neighbouring charges' structures, and then in HSE06 (450 eV) from the best of those, at the k-point (¼, ¼, ¼), with Γ too for the band edges. Spin–orbit coupling and zero-point motion are left out. Charged cells have Kumagai and Oba's correction, and vertical levels that of Gake et al., both in our own code, with the film's dielectric constants from perturbation theory in r²SCAN, at Γ in one to three of its cells.", "known_error": "In our tests, mostly on vacancies, H and main-group guests in oxides and nitrides, a site's thermodynamic level in HSE06 moved by 0.05 eV in VASP at the same structures (root mean square), by 0.2 in a cell four times as large, and by 0.2 with 60% more starts, which moved a mean of six sites by 0.1. Most hardly moved, and a few by 1 eV or more. Those starts moved HSE06's vertical levels by 0.4 eV, and formation energies in both HSE06 and r²SCAN by 0.2, apart from two sites in Si₃N₄. Where we compared them, HSE06's gaps of such cells lay from about 1.5 eV under measured ones (SiO₂ and AlN) to about 1 over (Nb₂O₅), so whether a level near an edge is in a real film's gap isn't settled.", "check_against_measurements": "In HSE06, eleven vertical levels in amorphous oxides were 0.9 eV from measured absorption, photoemission and detrapping energies (root mean square), which misses our bar of 0.6, though an absorption also has the attraction that these leave out. The error in a change was 1.2 eV, against 2.1 for predicting none. HSE06's thermodynamic levels in two silicate glasses failed against redox potentials in melts: under 80% of pairs were in order, and changes were worse than predicting none. A melt compensates each charge and these cells don't, and the errors follow the defect's charge, by about 1 eV for each unit.", "warnings": ["Some of these results are doubtful; see the notes after them."], "definitions": "A level is the Fermi level at which two relaxed charges are equal in energy, whatever barrier lies between them. A vertical level keeps the atoms of its first charge, and has no attraction between electron and hole. Each method's edges are its own highest filled and lowest empty levels of the same cell with nothing added. They can be tail states, and they and the film's own traps can lie on the miscoordinated atoms that a fast quench leaves. U is the level at which a charge gains an electron less that at which it loses one. It is given only at sites where every carrier is on or beside the defect, and the spin on the Al changes in both steps with no bond between anions made or broken, so its mean needn't be the difference of the mean levels. A carrier counts as spread if under about half of it lies in a sphere of 15 atoms' volume. So small a cell can't hold a shallow, hydrogen-like state. A state with no unpaired electron is spin-restricted. Each method has its own state of each charge, which is the lowest that it found, except that one with a spread carrier has to be 0.7 eV lower to count, and one with a carrier trapped elsewhere 0.5 eV. Charges that weren't tried can be lower, as the film itself can trap further carriers. A bond is any contact within 0.45 Å of the covalent radii's sum that no third atom bridges at over 80°. Formation energies have the Fermi level at the method's own valence edge, and exchange atoms with fcc Al and Si. They leave out what the glass itself gained, where undoing the defect shows a gain. If the Al held all the change, its formal valence would be the charge plus 4. An atom's spin or share is that in its Voronoi cell.", "charges_tried": ["0", "−1"], "site": "6 of 6", "place_angstrom": [10.57, 10.74, 1.59], "bonds_of_the_Si_that_was_there_in_r2scan": "O at 1.61, O at 1.62, O at 1.66, O at 1.67 Å", "the_host_cells_atoms_by_number_of_bonds_in_r2scan": {"O": {"2": 72}, "Si": {"4": 36}}, "structure_before_relaxing_made_from_the_r2scan_host": {"lattice_angstrom": [[11.895, -0.315, -0.535], [-0.315, 11.763, -0.245], [-0.535, -0.245, 11.568]], "positions_angstrom": {"O1": [7.01, 2.31, 7.44], "O2": [3.79, 7.68, 5.48], "O3": [6.27, 6.72, 5.61], "O4": [5.13, 6.77, 0.76], "O5": [3.93, 9.84, 2.13], "O6": [6.2, 2.15, 0.77], "O7": [4.77, 0.91, 2.58], "O8": [8.99, 0.63, 6.83], "O9": [10.83, 5.07, 5.82], "O10": [11.4, 1.51, 8.77], "O11": [4.18, 3.23, 3.4], "O12": [0.66, 2.2, 5.0], "O13": [10.05, 10.08, 6.47], "O14": [0.04, 6.63, 8.41], "O15": [2.13, 10.5, 0.28], "O16": [8.41, 5.44, 6.81], "O17": [2.08, 1.24, 6.97], "O18": [3.14, 10.77, 6.29], "O19": [2.69, 3.73, 0.5], "O20": [10.22, 3.77, 8.01], "O21": [8.09, 3.7, -0.16], "O22": [11.34, 9.87, 0.41], "O23": [8.19, 1.07, -0.55], "O24": [7.39, 6.51, 1.95], "O25": [7.14, 1.1, 5.07], "O26": [2.71, 5.65, 10.67], "O27": [1.07, 5.8, 0.58], "O28": [11.13, 7.71, 5.82], "O29": [10.66, 0.18, 4.89], "O30": [2.34, 1.82, 2.39], "O31": [4.39, 5.68, 4.0], "O32": [10.57, 6.44, 10.13], "O33": [2.72, 7.92, 7.86], "O34": [10.15, 0.17, 10.63], "O35": [3.76, 1.35, 0.21], "O36": [8.92, 3.07, 5.81], "O37": [5.31, 3.92, 5.64], "O38": [3.78, 5.61, 7.1], "O39": [8.96, 4.37, 2.26], "O40": [5.44, 11.28, 0.52], "O41": [9.53, -0.34, 1.28], "O42": [0.64, 4.11, 9.96], "O43": [2.88, 8.02, 0.55], "O44": [6.59, 4.36, 3.34], "O45": [10.07, 8.13, 8.19], "O46": [5.7, 10.63, 5.77], "O47": [10.46, 4.79, 0.2], "O48": [4.04, 7.93, 10.1], "O49": [5.84, 2.22, 9.77], "O50": [2.49, 10.02, 9.41], "O51": [0.55, 3.34, 7.46], "O52": [8.44, 6.0, 4.28], "O53": [2.68, 3.6, 5.96], "O54": [6.37, 9.0, 1.28], "O55": [4.45, 3.1, 7.88], "O56": [3.46, 1.0, 4.77], "O57": [0.42, 8.62, 10.13], "O58": [10.0, 2.28, 0.91], "O59": [5.52, 7.82, 3.32], "O60": [1.1, 1.72, 0.12], "O61": [11.25, 7.17, 1.14], "O62": [8.12, 10.59, 4.76], "O63": [6.15, 10.86, 3.13], "O64": [8.51, 7.96, 6.07], "O65": [1.36, 9.08, 2.39], "O66": [5.13, 0.51, 7.88], "O67": [4.7, 9.65, 8.07], "O68": [0.16, 11.23, 9.79], "O69": [-0.16, 0.5, 3.05], "O70": [0.94, 11.39, 4.85], "O71": [10.65, 9.41, 2.6], "O72": [1.41, 6.48, 6.14], "Si73": [6.69, 2.12, 11.11], "Si74": [2.58, 0.16, 5.86], "Si75": [11.22, 7.31, 8.96], "Si76": [-0.22, 8.99, 2.05], "Si77": [2.59, 9.38, 1.37], "Si78": [11.45, 6.03, 0.0], "Si79": [4.05, 4.07, 6.67], "Si80": [5.48, 10.26, 1.8], "Si81": [9.93, 8.48, 6.62], "Si82": [5.12, 0.99, 1.01], "Si83": [1.14, 10.05, 10.3], "Si84": [6.65, 11.24, 4.6], "Si85": [9.39, 3.79, 0.82], "Si86": [8.01, 1.81, 6.27], "Si87": [7.88, 6.53, 5.71], "Si88": [9.61, 0.86, 0.18], "Si89": [4.62, 10.83, 6.95], "Si90": [1.51, 4.69, 11.2], "Si91": [9.32, 11.23, 5.64], "Si92": [5.01, 7.03, 4.63], "Si93": [6.11, 7.49, 1.82], "Si94": [2.91, 6.91, 6.63], "Si95": [7.85, 5.31, 2.94], "Si96": [2.47, 2.16, 0.8], "Si97": [-0.25, 3.35, 8.85], "Si98": [0.13, 0.71, 4.62], "Si99": [1.46, 2.62, 6.36], "Si100": [9.59, 4.33, 6.61], "Si101": [5.17, 4.27, 4.07], "Si102": [5.61, 2.02, 8.21], "Si103": [-0.3, 0.79, 10.53], "Si104": [3.52, 8.88, 8.88], "Si105": [3.64, 1.73, 3.36], "Si106": [3.45, 6.96, 11.27], "Si107": [-0.07, 6.61, 6.78], "Al108": [10.57, 10.74, 1.59]}}, "gap_in_hse06_ev": 7.48, "gap_in_r2scan_ev": 6.37, "levels": [{"charges": "0/−1", "above_valence_edge_in_hse06_ev": 2.34, "below_conduction_edge_in_hse06_ev": 5.14, "above_valence_edge_in_r2scan_ev": 1.53, "notes_on_hse06": ["Here the spin changes on the atoms beside the Al, and hardly on the Al itself."]}], "vertical_levels": [{"from_charge": "0", "to_charge": "−1", "above_valence_edge_in_hse06_ev": 4.2, "below_conduction_edge_in_hse06_ev": 3.29}, {"from_charge": "−1", "to_charge": "0", "above_valence_edge_in_hse06_ev": 1.0, "below_conduction_edge_in_hse06_ev": 6.49}], "states_in_hse06": [{"charge": "0", "unpaired_electrons": 1, "carriers": "on or beside the defect", "lowest_of_the_charges_tried_at_fermi_levels": "below 2.34 eV", "formation_energy_in_r2scan_ev": 2.01, "bonds_of_the_added_Al": "O at 1.70, O at 1.70, O at 1.82, O at 1.84 Å", "atoms_with_most_spin": [{"atom": "O22", "spin": 0.53, "from_the_added_atom_angstrom": 1.8, "bonds": "Si at 1.65, Al at 1.82 Å"}, {"atom": "O71", "spin": 0.49, "from_the_added_atom_angstrom": 1.8, "bonds": "Si at 1.65, Al at 1.84 Å"}], "unpaired_electrons_tried_in_either_method": [1], "starts": {"HSE06": 3, "r²SCAN": 9}, "largest_force_ev_per_angstrom": 0.024, "relaxed_positions_of_atoms_that_moved_over_0.15_angstrom": {"O7": [4.91, 0.99, 2.56], "O13": [9.87, 10.03, 6.72], "O19": [2.88, 3.65, 0.37], "O22": [11.09, 9.47, 0.52], "O23": [8.28, 1.17, -0.77], "O27": [1.19, 5.62, 0.59], "O29": [10.84, 0.06, 5.18], "O32": [10.68, 6.38, 10.28], "O34": [10.23, 0.1, 10.78], "O35": [3.87, 1.26, 0.17], "O41": [9.26, -0.37, 1.2], "O45": [9.94, 7.97, 8.31], "O46": [5.82, 10.67, 5.85], "O47": [10.58, 4.64, 0.25], "O49": [5.87, 2.39, 9.72], "O61": [11.47, 6.89, 1.33], "O69": [-0.31, 0.41, 3.18], "O71": [10.61, 9.11, 2.6], "Si76": [-0.15, 8.74, 2.15], "Si78": [11.59, 5.86, 0.08], "Si81": [9.82, 8.43, 6.77], "Si90": [1.63, 4.6, 11.13], "Si96": [2.59, 2.1, 0.72], "Al108": [10.32, 10.67, 1.66]}}, {"charge": "−1", "unpaired_electrons": 0, "lowest_of_the_charges_tried_at_fermi_levels": "above 2.34 eV", "formation_energy_in_r2scan_ev": 3.54, "correction_included_in_hse06_ev": 0.45, "bonds_of_the_added_Al": "O at 1.74, O at 1.75, O at 1.79, O at 1.80 Å", "unpaired_electrons_tried_in_either_method": [0], "starts": {"HSE06": 1, "r²SCAN": 8}, "largest_force_ev_per_angstrom": 0.017, "relaxed_positions_of_atoms_that_moved_over_0.15_angstrom": {"O13": [9.93, 10.05, 6.62], "O22": [11.28, 9.61, 0.4], "O23": [8.24, 1.15, -0.71], "O29": [10.78, 0.15, 5.1], "O41": [9.33, -0.37, 1.2], "O61": [11.37, 7.01, 1.29], "O71": [10.7, 9.22, 2.72], "Al108": [10.42, 10.61, 1.61]}}], "notes_on_the_results": {"warnings": ["HSE06 often shares a hole between two O in silica, as at five of our six sites of Al there, where spin resonance finds it on one."]}}